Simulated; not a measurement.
{"formula": "TaPtSi", "space_group": "Pnma", "property": "optical response and colour of a metal", "method": {"name": "r²SCAN", "program": "dft", "known_error": "In our tests on 21 metals, its reflectance near 633 nm missed the measured one by 4 percentage points in the median, but by 19 to 28 in copper, TiN and AuAl₂, and in an earlier test by 38 in VN."}, "notes": ["The spectrum is that of independent particles, without local fields or spin–orbit coupling. The free electrons' damping isn't calculated, but taken as 0.1 eV. The transitions between bands are smeared by 0.1 eV, and their lifetimes, which would smooth peaks and dips, are left out.", "A reflectance is a flat surface's at normal incidence, and the colour is that of its mirror reflection in daylight. They and ε are means over polarisations. The film is free-standing and has that mean ε, and the sunlight is AM1.5G. The sphere is far smaller than the wavelength, and a value for a range is a mean over photon energy.", "The lowest plasmon is taken as the first energy at which ε₁ rises through zero with an ε₂ under 2, or under 5 if that zero is sharp. The strongest peak of energy loss can lie far higher. Over 8 eV ε₁ often grazes zero, so the plasmon can be many eV wide, and another zero could have counted. Its energy hasn't been tested against measurement."], "values": {"unscreened_plasma_energy_of_free_electrons_eV": 3.02, "least_unscreened_plasma_energy_over_polarisations_eV": 2.9, "polarisation_of_plasmon_and_onset": "none, as they are those of the mean ε", "lowest_plasmon_eV": 21.89, "interband_onset_eV": null, "reflectance_percent": {"450 nm": 47, "550 nm": 46, "633 nm": 50, "650 nm": 51}, "permittivity_at_633_nm": {"ε1": 5.9, "ε2": 20}, "interband_ε2": {"0.5 eV": 53, "0.75 eV": 23, "1 eV": 20, "1.25 eV": 18, "1.5 eV": 23, "2 eV": 19, "3 eV": 15, "5 eV": 11}, "colour_CIELAB": {"L*": 74, "a*": 3, "b*": 0, "C*": 3}, "sunlight_absorbed_by_an_opaque_piece_percent": 49, "daylight_through_a_10_nm_film_percent": 25, "width_of_hyperbolic_range_eV": 0.0, "absorption_of_a_small_sphere_in_water_um2_per_um3": {"400 to 700 nm": 12, "700 to 1350 nm": 4.6}, "mean_interband_ε2_from_800_to_2500_nm": 24}, "structure": {"cell": {"a": 6.437, "b": 3.803, "c": 7.393}, "sites": [["Ta", "4c", 0.0256, 0.25, 0.1619], ["Pt", "4c", 0.1526, 0.25, 0.5687], ["Si", "4c", 0.2707, 0.25, 0.874]], "relaxed_in": "r²SCAN", "starting_structure": "a calculated one from the Materials Project"}, "ground_state": {"method": "r²SCAN", "program": "dft", "energy_above_hull_meV_per_atom": 0, "magnetic_order": "none"}, "notes_on_the_results": {"notes": ["The free electrons' plasma energy is 3.02 eV (3.0 along a, 2.9 along b and 3.2 along c). The mean ε₁ first rises through zero at 0.84 eV, but with an ε₂ of 21 that is too damped to count as a plasmon. The lowest zero that is sharp, or has little loss, is the plasmon at 21.89 eV.", "Up to 8 eV, the mean ε₂ of the transitions between bands has a local peak of 24 at 1.6 eV. It is already over 1 at 0.3 eV, the lowest energy that is looked at, so no onset is given. A clear window, in which it stays under 1 just above the plasmon, is looked for only where the plasmon lies under 5 eV.", "At 633 nm, depending on the polarisation, it reflects 52% along a, 54% along b and 46% along c, a contrast of 8 points.", "The absorption of a small sphere of it in water has no strong, clear peak between 0.5 and 5 eV, but rises to 39 μm² per μm³ by 5 eV. The sphere's plasmon needs ε₁ near −3.5 and a small ε₂.", "From 6.50 eV to 6.95 eV, ε₁ is negative for one polarisation and positive for another, and that is the widest of several such stretches. But to count as hyperbolic it has to be larger in size than ε₂ in both, and no such range is 0.05 eV wide. Within that stretch it comes nearest at 6.82 eV, where ε is 0.31 + 11i along a, 0.16 + 10i along b and −0.31 + 11i along c."]}, "run_times": {"this_property": ["r²SCAN single point with independent-particle optics (12 atoms, 320 k-points, 160-point k-mesh for the optics, 168 bands, k·p interpolation between the k-points): 2.0 min on 4 vCPUs (AMD EPYC)."]}}